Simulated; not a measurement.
{"formula": "Ca2Cu2ThS5", "space_group": "C2/m", "property": "relaxed structure and formation energy", "method": {"name": "r²SCAN", "program": "our DFT code", "known_error": "On compounds other than oxides and halides in our tests, it missed measured formation enthalpies by 0.06 eV per atom and volumes by 1.6% on average. Its competing phases and elements may have used any of our builds. Put on one zero, their energies agreed within 0.13 meV per atom in nine of ten, but about one magnetic run in fifty ended in another state."}, "notes": ["The values with spin–orbit coupling rest on a further run, with no atom moved. All the others leave it out. In our tests on ThN and ThTe, the coupling raised the formation energy by 0.01 eV per atom in our DFT code, but by 0.06 and 0.03 in VASP.", "The hull is built from a list of measured and predicted phases of these elements, in the same method. Most of those were relaxed by a learned potential and then loosely by DFT, which in a few left the potential's cell as it was.", "In our tests the cohesive energies of 22 transition metals missed by 0.4 eV per atom on average, and a compound carries its elements' errors in proportion.", "In our tests the cohesive energies of Th to Cm missed by up to 1 eV per atom.", "A label such as S1 counts that element's sites, in the structure's order.", "The formation energy is relative to fcc Ca, fcc Cu, fcc Th and orthorhombic S₈.", "Our list of phases has no other structure of this formula, so none was compared.", "Thorium has no stable isotope, so this crystal is radioactive.", "r²SCAN puts Cu's and Ag's filled d levels too high, so such a compound's gap is typically 0.6 to 1.1 eV too narrow, and can close."], "structure": {"cell": {"a": 12.487, "b": 3.913, "c": 9.412, "beta": 111.92}, "sites": [["Ca", "4i", 0.1589, 0, 0.6692], ["Cu", "4i", 0.4351, 0, 0.7008], ["Th", "2a", 0, 0, 0], ["S", "2d", 0, 0.5, 0.5], ["S", "4i", 0.1669, 0, 0.3003], ["S", "4i", 0.3852, 0, 0.0995]], "relaxed_in": "r²SCAN", "before_relaxation": {"source": "a guess, made by putting other elements into a structure that a learned potential had relaxed, and scaling its cell", "space_group": "C2/m", "cell": {"a": 12.716, "b": 3.857, "c": 9.463, "beta": 115.49}, "sites": [["Ca", "4i", 0.1618, 0, 0.7005], ["Cu", "4i", 0.4338, 0, 0.697], ["Th", "2a", 0, 0, 0], ["S", "2d", 0, 0.5, 0.5], ["S", "4i", 0.1678, 0, 0.2967], ["S", "4i", 0.3846, 0, 0.0831]]}}, "values": {"formation_energy_eV_per_atom": -1.699, "energy_above_hull_meV_per_atom": 58, "cohesive_energy_eV_per_atom": 4.97, "band_gap_eV": 1.18, "gap_is_direct": false, "least_direct_gap_eV": 1.34, "density_g_per_cm3": 4.67, "volume_Å3_per_atom": 21.33, "magnetic_order": "none", "formation_energy_with_spin_orbit_eV_per_atom": -1.698, "band_gap_with_spin_orbit_eV": 1.16, "least_direct_gap_with_spin_orbit_eV": 1.32, "dimensions_of_bonding": 3, "is_polar": false, "nearest_neighbours_Å": {"Cu–S": 2.32, "Th–S": 2.79, "Ca–S": 2.82}, "neighbours": {"Ca": "7 S (6 at 2.82 to 3.12 and 1 at 3.51 Å) and 3 Cu (1 at 3.35 and 2 at 3.51 Å) [1 more S at 3.98 Å]", "Cu": "4 S (1 at 2.32 and 3 at 2.33 Å) and 2 Th at 3.27 Å [CuS₄ tetrahedron, angles 98 to 114°]", "Th": "6 S (4 at 2.79 and 2 at 2.82 Å) and 4 Cu at 3.27 Å [ThS₆ octahedron, angles 87 to 93°]", "S1": "2 Cu at 2.32 Å (180° apart) and 4 Ca at 2.82 Å", "S2": "2 Cu at 2.33 Å (114° apart), 1 Th at 2.82 Å and 3 Ca (2 at 2.86 and 1 at 3.51 Å)", "S3": "1 Cu at 2.33 Å, 2 Th at 2.79 Å and 2 Ca at 3.12 Å"}, "shortest_distances_of_other_pairs_Å": {"Ca–Ca": 3.91, "Cu–Cu": 3.91, "Th–Th": 3.91}, "lowest_mixture_of_other_formulas": [{"formula": "CaS", "space_group": "Fm-3m", "share_of_atoms": 0.4, "formation_energy_eV_per_atom": -2.461, "structure_is_from": "the Materials Project"}, {"formula": "Cu2Th3S7", "space_group": "P6_3", "share_of_atoms": 0.4, "formation_energy_eV_per_atom": -1.822, "structure_is_by_analogy": true}, {"formula": "Cu3S2", "space_group": "P-42_1m", "share_of_atoms": 0.167, "formation_energy_eV_per_atom": -0.267, "structure_is_by_analogy": true}, {"formula": "Cu", "share_of_atoms": 0.033}], "energy_above_that_mixture_meV_per_atom": 58}, "notes_on_the_results": {"notes": ["DFT reaches this structure both by itself and after a learned potential has taken the relaxation's first steps. No distortion of lower symmetry was looked for, except any that an order of spins or orbitals brings, so the crystal may be unstable against one.", "Through its 7 S, Ca shares faces with 2 Ca, edges with 3 Ca, 5 Cu and 1 Th, and corners with 2 Ca, 2 Cu and 5 Th. Through its 4 S, Cu shares edges with 5 Ca and 2 Th, and corners with 2 Ca and 3 Cu (Cu–S–Cu 114 to 180°). Through its 6 S, Th shares edges with 2 Ca, 4 Cu and 2 Th, and corners with 10 Ca.", "No moments survive from a start with parallel spins.", "The band gap is indirect, from Γ to the zone-boundary point k = (1, 0, 0). The least direct gap lies at the zone-boundary point k = (1, 0, 0). Here k is in the reciprocal axes of the conventional cell."]}, "run_times": {"relaxation_and_ground_state": ["The learned potential PET-MAD, first guess at the structure, which DFT may not use (10 atoms): 15 s on 4 vCPUs (Intel Xeon).", "Our DFT code, r²SCAN single point, 4 runs (10 atoms): from 8 s (30 k-points) to 31 s (225 k-points) on 4 vCPUs (Intel Xeon), summing to 91 s.", "Our DFT code, r²SCAN relaxation, 2 runs (10 atoms, 48 k-points): 20 s (6 steps) and 23 s (5 steps) on 4 vCPUs (Intel Xeon).", "Our DFT code, r²SCAN single point with band energies (10 atoms, 48 k-points, bands at 103 k-points): 10 s on 16 vCPUs (Intel Xeon).", "Our DFT code, r²SCAN single point with band energies (10 atoms, 48 k-points, bands at 27 k-points): 25 s on 4 vCPUs (Intel Xeon).", "Our DFT code, r²SCAN+SOC single point with band energies (10 atoms, 30 k-points, bands at 12 k-points): 9 s on 16 vCPUs (Intel Xeon).", "Together these used 17 vCPU-minutes."]}}